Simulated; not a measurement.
{"material": "HfO2 with Lu on 6.25% of the cation sites and Nb on 6.25% of the cation sites, stress-free", "series": ["Fluorite oxides with 2 Lu on cation sites and 2 Nb on cation sites, in a cell of 32 formula units, stress-free: the host changes", "HfO2 with 2 X on cation sites and 2 Nb on cation sites, in a cell of 32 formula units, stress-free: the element X changes", "HfO2 with n Lu on cation sites and n Nb on cation sites, in a cell of 32 formula units, stress-free: the number n changes"], "method": "Plane-wave PAW DFT in our DFT code, with static nuclei, in a neutral periodic cell of 32 formula units, Hf28Lu2Nb2O64. Structures were searched with the learned potential PET-MAD, which also proposed the steps, and relaxed on r²SCAN+rVV10's forces at the k-point (¼, ¼, ¼). Values in r²SCAN, PBEsol and LDA are each relaxed again in that functional, on its own lattice, and HSE06's are single points on the r²SCAN+rVV10 structures. Energies, gaps and charges are taken on four k-points that include Γ, after a search for lower electronic states, which also tries spin in the main method, and in the others if the gap is narrow. A gap is between the last filled and the first empty level there, a defect's included. The smooth cutoff is centred at 570 eV, or 510 eV in HSE06. The cell's edges are free and its angles held. The polar phase's long axis is a, its polar and spacer layers alternate along b, and its polar axis is c. Space groups are those of the pure oxides. The starting state was tested for a plateau by relaxing its atoms further, towards 0.001 eV/Å, and then its cell if they moved, and any fall of over 0.5 meV per formula unit was kept. The reversed states and any minimum on a route weren't tested so. The cations are in one fixed quasi-random arrangement. Coordinations are Hoppe's effective ones, with their weighted bond lengths. The dopants' and vacancies' sites aren't searched again in the reversed state, so it can differ in energy. Uniform reversal is a climbing elastic band on which the rows of anions along c are held in step, as is the ions' net shift along a and b. The atoms are otherwise free. A barrier is its top over the starting state. That top wasn't tested for a second unstable direction, so a lower way may lie beside it. The polarisation is half the charge that a reversal moves along c, by Berry phases. Those phases, and the images' and the reversed state's energies, are at (¼, ¼, ¼). The steepest slope is the field along c at which the band's own path would run downhill throughout. Nothing is relaxed in a field, so it only estimates the intrinsic coercive field. Real films switch by nuclei and moving walls, at lower fields. The free path holds no atoms, and its barrier depends on the cell's size. It was searched with PET-MAD, on which its way between the saddles rests. The other methods have only the saddle that is highest in the main one.", "known_errors": ["The checks against measurements give mean differences, for r²SCAN+rVV10 unless another method is named. Our marks were set beforehand. A value's is in brackets, and changes between compositions or stresses have to be within 50% of their size, with 80% going the right way.", "The polarisation by the tetragonal route, against spontaneous ones inferred from Y-doped HfO2 films: 12% off on 3 values (mark 20%). This met our marks.", "That polarisation, against √3 times the remanent one of (111) HfO2 films with Ce, Y or Zr: 2.1 times as large on 5 values (mark 20%); the changes are 46% off; 2 of 2 go the right way. This missed our marks. A remanent value counts only the part of a film that is polar and switches.", "The steepest slope of a uniform reversal's energy against its polarisation, on the route where it's least, against the coercive fields along c of (111) HfO2 films with Ce, Y or Zr: 7.7 times as large on 5 values (mark 50%). This missed our marks. Films switch by nuclei and moving walls.", "Barriers have no measured values. Other dopants weren't checked, nor the effects of vacancies or strain.", "VASP's r²SCAN+rVV10 differs by 4% on 22 barriers (of 74 meV per formula unit on average).", "In undoped crystals, on 24 barriers (of 106 meV per formula unit on average), the differences from the RPA are 5% for r²SCAN+rVV10, 7% for r²SCAN, 5% for PBEsol, 9% for LDA and 12% for HSE06.", "The free path is searched twice, the second time harder, and the lower sound one is kept. ", "Our DFT code warns that the Berry phases' mesh is coarse, but 2×2×4 k-points changed 15 polarisations by 0.3% at most.", "Another quasi-random arrangement of the dopants changed 48 uniform barriers by 11% on average, and 37 meV per formula unit at most."], "starting_state": {"r²SCAN+rVV10": {"a_b_c_A": [5.235, 5.023, 5.049], "volume_per_cation_site_A3": 33.19, "by_element": {"Lu": {"coordination": 6.8, "bond_A": 2.224, "bader_charge_e": 2.22}, "Hf": {"coordination": 6.8, "bond_A": 2.131, "bader_charge_e": 2.73}, "Nb": {"coordination": 6.5, "bond_A": 2.045, "bader_charge_e": 2.88}, "O": {"coordination": 3.4, "bond_A": 2.127, "bader_charge_e": -1.35}}, "mean_anion_shifts_from_fluorite_A": {"tetragonal_along_a": 0.352, "polar_along_c": 0.286, "antipolar_along_c": 0.283}}, "gap_eV": {"r²SCAN+rVV10": 3.53, "HSE06": 4.67}}, "uniform_reversal": {"by the tetragonal structure": {"motion": "The threefold oxygens go back through their fluorite sites, and the same layers end polar.", "barrier_meV_per_formula_unit": {"r²SCAN+rVV10": 72.1, "r²SCAN": 69.3, "PBEsol": 68.3, "LDA": 66.7, "HSE06": 63.3}, "polarisation_uC_per_cm2": {"r²SCAN+rVV10": 54.1, "r²SCAN": 52.1, "PBEsol": 54.6, "LDA": 57.1}, "steepest_slope_as_a_field_there_and_back_MV_per_cm": {"r²SCAN+rVV10": [17.9, 17.3], "r²SCAN": [17.8, 16.6], "PBEsol": [17.6, 17.2], "LDA": [16.9, 17.6]}, "reversed_state's_energy_meV_per_formula_unit": {"r²SCAN+rVV10": -2.3, "r²SCAN": -2.3, "PBEsol": -2.2, "LDA": -2.2}, "r²SCAN+rVV10": {"tetragonal_minimum": "yes", "anions'_mean_travel_against_the_cations_A": 0.572, "effective_charge_of_an_anion_over_that_travel_e": -1.96, "images": {"charge_switched_uC_per_cm2": [0.0, 7.2, 14.6, 22.5, 31.7, 42.6, 55.5, 67.2, 76.3, 86.3, 94.2, 101.3, 108.2], "energy_meV_per_formula_unit": [0.0, 11.4, 37.2, 62.1, 72.1, 65.9, 59.4, 64.4, 67.9, 56.7, 32.4, 8.3, -2.3], "largest_force_left_eV_per_A": 0.03}}, "top": {"r²SCAN+rVV10": {"a_b_c_A": [5.215, 5.062, 5.06], "volume_per_cation_site_A3": 33.39, "by_element": {"Lu": {"coordination": 7.0, "bond_A": 2.251, "bader_charge_e": 2.23}, "Hf": {"coordination": 6.3, "bond_A": 2.123, "bader_charge_e": 2.74}, "Nb": {"coordination": 4.9, "bond_A": 1.959, "bader_charge_e": 2.86}, "O": {"coordination": 3.1, "bond_A": 2.117, "bader_charge_e": -1.36}}, "mean_anion_shifts_from_fluorite_A": {"tetragonal_along_a": 0.302, "polar_along_c": 0.111, "antipolar_along_c": 0.084}}, "gap_eV": {"r²SCAN+rVV10": 3.67, "HSE06": 4.83}}}, "with the layers changing roles": {"motion": "The spacer layers turn polar as the polar ones turn into spacers. Halfway is the Pbcn structure, or the tetragonal one where the antipolar shift vanishes.", "barrier_meV_per_formula_unit": {"r²SCAN+rVV10": 84.3, "r²SCAN": 56.6, "PBEsol": 81.6, "LDA": 127.8, "HSE06": 42.3}, "HSE06_along_the_band": {"about": "The r²SCAN+rVV10 top is image 4, where the start is 0. HSE06 was run on each inner image whose r²SCAN+rVV10 energy over the start is positive and exceeds 80% of HSE06's at that top, and its highest counts as its top. Its own path wasn't relaxed.", "energy_by_image_meV_per_formula_unit": {"2": 28.9, "3": 42.3, "4": 38.0, "5": 13.0, "6": -7.3, "7": 11.9, "8": 37.0, "9": 41.6, "10": 28.6}}, "another_way": "In r²SCAN+rVV10 this band keeps an antipolar shift halfway, as the Pbcn structure does. A second band to the same state, begun by the tetragonal structure, has a barrier of 72.4 meV per formula unit. So this route's other values aren't for the lowest way to that state.", "polarisation_uC_per_cm2": {"r²SCAN+rVV10": 54.2, "r²SCAN": 52.1, "PBEsol": 54.5, "LDA": 57.1}, "steepest_slope_as_a_field_there_and_back_MV_per_cm": {"r²SCAN+rVV10": [15.5, 15.4], "r²SCAN": [16.7, 17.4], "PBEsol": [14.8, 14.7], "LDA": [19.8, 19.5]}, "reversed_state's_energy_meV_per_formula_unit": {"r²SCAN+rVV10": -1.0, "r²SCAN": -1.0, "PBEsol": -0.9, "LDA": -0.9}, "antipolar_shift_near_halfway_A": {"r²SCAN+rVV10": 0.4, "r²SCAN": 0.4, "PBEsol": 0.4, "LDA": 0.39}, "r²SCAN+rVV10": {"anions'_mean_travel_against_the_cations_A": 0.573, "effective_charge_of_an_anion_over_that_travel_e": -1.96, "images": {"charge_switched_uC_per_cm2": [0.0, 10.1, 21.4, 31.4, 40.1, 49.0, 54.0, 59.1, 67.7, 76.4, 86.7, 98.1, 108.4], "energy_meV_per_formula_unit": [0.0, 14.9, 49.8, 76.0, 84.4, 74.2, 63.9, 73.3, 83.3, 75.2, 49.4, 14.1, -1.0], "largest_force_left_eV_per_A": 0.05}}, "top": {"r²SCAN+rVV10": {"a_b_c_A": [5.52, 4.996, 5.123], "volume_per_cation_site_A3": 35.32, "by_element": {"Lu": {"coordination": 6.0, "bond_A": 2.202, "bader_charge_e": 2.23}, "Hf": {"coordination": 5.8, "bond_A": 2.085, "bader_charge_e": 2.74}, "Nb": {"coordination": 5.4, "bond_A": 1.981, "bader_charge_e": 2.89}, "O": {"coordination": 2.9, "bond_A": 2.082, "bader_charge_e": -1.36}}, "mean_anion_shifts_from_fluorite_A": {"tetragonal_along_a": 0.486, "polar_along_c": 0.084, "antipolar_along_c": 0.316}}, "gap_eV": {"r²SCAN+rVV10": 3.94, "HSE06": 5.09}}}, "across the cation planes": {"motion": "The threefold oxygens go on through a plane of cations, by the Pbcm structure. That moves charge the opposite way to the other two routes.", "barrier_meV_per_formula_unit": {"r²SCAN+rVV10": 158.6, "r²SCAN": 171.8, "PBEsol": 160.8, "LDA": 158.1, "HSE06": 188.3}, "polarisation_uC_per_cm2": {"r²SCAN+rVV10": 67.7, "r²SCAN": 69.0, "PBEsol": 67.4, "LDA": 67.0}, "steepest_slope_as_a_field_there_and_back_MV_per_cm": {"r²SCAN+rVV10": [17.3, 17.2], "r²SCAN": [18.2, 18.1], "PBEsol": [17.9, 17.9], "LDA": [18.2, 18.2]}, "reversed_state's_energy_meV_per_formula_unit": {"r²SCAN+rVV10": 0.9, "r²SCAN": 1.0, "PBEsol": 0.8, "LDA": 0.6}, "r²SCAN+rVV10": {"anions'_mean_travel_against_the_cations_A": 0.69, "effective_charge_of_an_anion_over_that_travel_e": -2.03, "images": {"charge_switched_uC_per_cm2": [0.0, 8.2, 18.9, 32.7, 49.1, 67.5, 85.9, 102.4, 116.3, 127.1, 135.4], "energy_meV_per_formula_unit": [0.0, 10.1, 42.7, 92.0, 138.7, 158.4, 139.0, 93.0, 44.0, 11.0, 0.9], "largest_force_left_eV_per_A": 0.04}}, "top": {"r²SCAN+rVV10": {"a_b_c_A": [5.26, 4.978, 4.948], "volume_per_cation_site_A3": 32.39, "by_element": {"Lu": {"coordination": 6.4, "bond_A": 2.222, "bader_charge_e": 2.21}, "Hf": {"coordination": 6.2, "bond_A": 2.116, "bader_charge_e": 2.72}, "Nb": {"coordination": 5.7, "bond_A": 1.997, "bader_charge_e": 2.86}, "O": {"coordination": 3.0, "bond_A": 2.099, "bader_charge_e": -1.35}}, "mean_anion_shifts_from_fluorite_A": {"tetragonal_along_a": 0.368, "polar_along_c": 0.618, "antipolar_along_c": 0.618}}, "gap_eV": {"r²SCAN+rVV10": 3.69, "HSE06": 4.72}}}}, "easiest_uniform_route": {"r²SCAN+rVV10": "by the tetragonal structure or with the layers changing roles (within 2 meV)", "r²SCAN": "with the layers changing roles", "note": "r²SCAN+rVV10 counts the second band with the layers changing roles. The other methods have only the first bands."}, "lowest_free_path_found": {"search": "PET-MAD relaxed 14 paths, towards 3 reversed states. The one that was kept, by its r²SCAN+rVV10 top, began as the route across the cation planes, taken by single rows of oxygen. It has 4 high summits in PET-MAD, of which r²SCAN+rVV10 refined 1. No path began from the second, lower band with the layers changing roles, which might have led to a lower one.", "barrier_meV_per_formula_unit": {"r²SCAN+rVV10": 57.6, "r²SCAN": 61.9, "PBEsol": 56.3, "LDA": 55.9}, "PET-MAD": {"deepest_well_on_the_way_under_both_polar_states_meV_per_formula_unit": 13}, "r²SCAN+rVV10": {"barrier_eV_per_cell": 1.84, "barrier_over_the_lowest_uniform_one": 0.8, "rows_of_oxygen_at_the_top": {"under a fifth of the way": 0, "on their way": 3, "over four fifths of the way": 5}}, "top": {"r²SCAN+rVV10": {"a_b_c_A": [5.227, 4.997, 5.045], "volume_per_cation_site_A3": 32.94, "by_element": {"Lu": {"coordination": 6.7, "bond_A": 2.224, "bader_charge_e": 2.21}, "Hf": {"coordination": 6.7, "bond_A": 2.129, "bader_charge_e": 2.73}, "Nb": {"coordination": 6.5, "bond_A": 2.044, "bader_charge_e": 2.88}, "O": {"coordination": 3.3, "bond_A": 2.123, "bader_charge_e": -1.35}}, "mean_anion_shifts_from_fluorite_A": {"tetragonal_along_a": 0.317, "polar_along_c": 0.822, "antipolar_along_c": 0.819}}, "gap_eV": {"r²SCAN+rVV10": 3.52, "HSE06": 4.64}}}, "changes": {"from": "HfO2, stress-free", "the barrier to uniform reversal by the tetragonal structure, in meV per formula unit": {"r²SCAN+rVV10": -13.5, "r²SCAN": -15.3, "PBEsol": -11.5, "LDA": -12.2, "HSE06": -16.9, "methods_agree_on_the_sign": "yes"}, "the barrier to uniform reversal with the layers changing roles, in meV per formula unit": {"r²SCAN+rVV10": -8.5, "r²SCAN": -8.9, "PBEsol": -8.7, "LDA": -6.8, "HSE06": -9.7, "methods_agree_on_the_sign": "yes"}, "the barrier to uniform reversal across the cation planes, in meV per formula unit": {"r²SCAN+rVV10": -9.1, "r²SCAN": -10.2, "PBEsol": -9.7, "LDA": -8.1, "HSE06": -11.8, "methods_agree_on_the_sign": "yes"}, "the barrier on the lowest free path found, in meV per formula unit": {"r²SCAN+rVV10": -3.3, "PBEsol": -3.7, "LDA": -3.8, "methods_agree_on_the_sign": "yes"}, "the polarisation that reverses by the tetragonal structure, in μC/cm²": {"r²SCAN+rVV10": 0.2, "r²SCAN": -0.1, "PBEsol": 0.2, "LDA": 0.2, "methods_agree_on_the_sign": "too close to tell"}, "the polarisation that reverses across the cation planes, in μC/cm²": {"r²SCAN+rVV10": -0.5, "r²SCAN": -0.3, "PBEsol": -0.3, "LDA": -0.4, "methods_agree_on_the_sign": "too close to tell"}}, "r²SCAN+rVV10_structure_at_the_top_by_the_tetragonal_structure": {"cell_A": [[10.43, 0.0, 0.0], [0.0, 10.124, 0.0], [0.0, 0.0, 10.119]], "fractional_positions": {"Lu": "0.0075 0.0004 0.0180; 0.5100 0.4960 0.5197", "Hf": "0.0081 0.0091 0.5108; 0.9933 0.2468 0.2596; 0.0014 0.2454 0.7597; 0.0020 0.4999 0.0097; 0.0062 0.5032 0.5060; 0.9887 0.7538 0.2649; 0.9881 0.7493 0.7596; 0.2516 0.9964 0.2564; 0.2423 0.0015 0.7607; 0.2527 0.2441 0.0125; 0.2585 0.2498 0.5137; 0.2358 0.5091 0.7608; 0.2563 0.7483 0.0123; 0.2543 0.7499 0.5054; 0.5068 0.0042 0.0116; 0.5007 0.0005 0.5098; 0.4931 0.2495 0.2654; 0.4881 0.2480 0.7672; 0.5098 0.5077 0.0116; 0.5053 0.7459 0.2597; 0.7397 0.0101 0.2613; 0.7491 0.0028 0.7670; 0.7571 0.2475 0.0077; 0.7528 0.2428 0.5173; 0.7443 0.4990 0.2637; 0.7538 0.4935 0.7583; 0.7621 0.7528 0.0111; 0.7544 0.7435 0.5102", "Nb": "0.2444 0.5060 0.2604; 0.4933 0.7441 0.7592", "O": "0.1472 0.1280 0.1497; 0.1010 0.1498 0.4004; 0.1479 0.1324 0.6435; 0.1109 0.1406 0.8931; 0.0878 0.3810 0.1501; 0.1677 0.3990 0.4005; 0.0963 0.3845 0.6457; 0.1610 0.3891 0.9039; 0.1574 0.6136 0.1319; 0.1038 0.6363 0.3811; 0.1450 0.6348 0.6318; 0.0981 0.6317 0.8852; 0.1086 0.8662 0.1560; 0.1595 0.8961 0.4083; 0.0827 0.8914 0.6584; 0.1651 0.8825 0.9014; 0.3954 0.1249 0.1386; 0.3494 0.1050 0.3940; 0.3970 0.1236 0.6381; 0.3549 0.1093 0.8914; 0.3276 0.3655 0.1738; 0.4111 0.3426 0.4193; 0.3435 0.3691 0.6687; 0.4153 0.3498 0.9290; 0.3993 0.6191 0.1450; 0.3462 0.6068 0.3885; 0.3942 0.6307 0.6472; 0.3514 0.6087 0.8951; 0.3540 0.8724 0.1382; 0.4082 0.8541 0.3979; 0.3366 0.8712 0.6442; 0.4159 0.8552 0.8939; 0.6423 0.1372 0.1345; 0.5991 0.1268 0.3839; 0.6478 0.1120 0.6303; 0.6059 0.1380 0.8863; 0.5802 0.3968 0.1671; 0.6635 0.3791 0.4044; 0.6062 0.3681 0.6654; 0.6628 0.4022 0.9170; 0.6518 0.6332 0.1354; 0.6083 0.6339 0.3872; 0.6489 0.6272 0.6454; 0.5950 0.6488 0.8888; 0.5944 0.8916 0.1592; 0.6590 0.8887 0.4104; 0.5784 0.8747 0.6613; 0.6619 0.8987 0.9153; 0.8862 0.1270 0.1441; 0.8524 0.1170 0.3943; 0.8981 0.1160 0.6433; 0.8560 0.1239 0.8867; 0.8398 0.3763 0.1388; 0.9103 0.3718 0.3902; 0.8515 0.3647 0.6409; 0.9077 0.3697 0.8888; 0.9044 0.6277 0.1335; 0.8542 0.6197 0.3855; 0.8978 0.6153 0.6354; 0.8474 0.6182 0.8871; 0.8441 0.8700 0.1600; 0.9108 0.8618 0.4145; 0.8286 0.8559 0.6610; 0.9047 0.8608 0.9018"}}, "run_times": ["tighter r²SCAN+rVV10 relaxations of the phases in our DFT code, 14 runs (96 atoms): 57 to 317 s each on 8 vCPUs (AMD EPYC, Intel Xeon).", "one route's r²SCAN+rVV10 relaxations and elastic bands in our DFT code, with starts and steps from PET-MAD, 4 runs (96 atoms): 1,494 to 2,254 s each on 8 vCPUs (Intel Xeon).", "a search for paths with PET-MAD, and its r²SCAN+rVV10 saddles in our DFT code, 2 runs (96 atoms): 1,037 to 1,362 s each on 16 vCPUs (AMD EPYC, Intel Xeon).", "r²SCAN+rVV10 single points in our DFT code, with a search for lower electronic states and Bader charges (96 atoms): 807 s on 16 vCPUs (AMD EPYC).", "the phases, bands and saddle relaxed again in r²SCAN, in our DFT code, with steps from PET-MAD (96 atoms): 1,929 s on 8 vCPUs (AMD EPYC).", "tighter r²SCAN relaxations of the phases in our DFT code (96 atoms): 807 s on 8 vCPUs (Intel Xeon).", "r²SCAN single points in our DFT code, with a search for lower electronic states (96 atoms): 2,657 s on 16 vCPUs (Intel Xeon).", "the phases, bands and saddle relaxed again in PBEsol, in our DFT code, with steps from PET-MAD (96 atoms): 3,297 s on 8 vCPUs (Intel Xeon).", "tighter PBEsol relaxations of the phases in our DFT code (96 atoms): 356 s on 8 vCPUs (AMD EPYC).", "PBEsol single points in our DFT code, with a search for lower electronic states (96 atoms): 243 s on 16 vCPUs (AMD EPYC).", "the phases, bands and saddle relaxed again in LDA, in our DFT code, with steps from PET-MAD (96 atoms): 4,310 s on 8 vCPUs (AMD EPYC 9755).", "tighter LDA relaxations of the phases in our DFT code (96 atoms): 253 s on 8 vCPUs (Intel Xeon).", "LDA single points in our DFT code, with a search for lower electronic states (96 atoms): 145 s on 16 vCPUs (AMD EPYC).", "HSE06 single points in our DFT code, with a search for lower electronic states, 2 runs (96 atoms): 83 to 86 s each on one H100.", "r²SCAN+rVV10 single points in our DFT code, with a search for lower electronic states and Berry phases (96 atoms): 2,003 s on 16 vCPUs (Intel Xeon).", "r²SCAN single points in our DFT code, with a search for lower electronic states and Berry phases (96 atoms): 4,359 s on 16 vCPUs (AMD EPYC).", "PBEsol single points in our DFT code, with a search for lower electronic states and Berry phases (96 atoms): 728 s on 16 vCPUs (AMD EPYC).", "LDA single points in our DFT code, with a search for lower electronic states and Berry phases (96 atoms): 956 s on 16 vCPUs (Intel Xeon).", "r²SCAN+rVV10 single points in our DFT code, with a search for lower electronic states, 3 runs (96 atoms): 175 to 216 s each on 16 vCPUs (Intel Xeon, Intel Xeon 6975P-C)."]}